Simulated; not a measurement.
{"formula": "CuNbO3", "space_group": "P2_1/c", "property": "surface energy and band edges", "of": {"face": "(0 1 0)", "termination": "2 O, with O at 0.32 Å beneath it as cut"}, "method": {"name": "r²SCAN on a slab, with HSE06 for the band edges that are marked so", "program": "dft", "known_error": "In our tests on ten faces, ionisation energies were on average 0.4 eV off in HSE06 and 0.8 in r²SCAN, and up to 1.1 and 1.7 too low (MgO), and seven faces' affinities 0.3 and 0.4 eV off on average, and up to 0.9 and 1.2; the surface energy is untested."}, "notes": ["The cut breaks 9.3 Nb–O (1.93 to 2.09 Å) and 4.6 Cu–O (2.00 Å) bonds per nm², besides 4.6 Cu–O (2.75 Å) contacts, for the two new faces together.", "The slab is bare and stoichiometric. A learned potential (PET-OMat) chose its cut and starting positions, from which r²SCAN relaxed it, with its middle held. A reconstruction may have been missed.", "The remaining notes are on the crystal's structure and ground state.", "A real form can lie above another if it is made at high pressure or temperature. DFT can also misrank two forms, as r²SCAN puts rutile above anatase, and hcp Co above bcc.", "r²SCAN binds monovalent Cu in oxides too weakly against divalent Cu and the metal, by about 0.1 eV for each Cu atom in our test against measurement. So it makes Cu₂O unstable against CuO and Cu, though the real one is stable.", "r²SCAN puts Cu's and Ag's filled d levels too high, so such a compound's gap is typically 0.8 to 1.5 eV too narrow, and can close."], "caution": "Some of these results are doubtful; see the notes after them.", "structure": {"cell": {"a": 5.65, "b": 5.115, "c": 7.685, "beta": 95.35}, "sites": [["Cu", "4e", 0.2403, 0.2303, 0.0025], ["Nb", "4e", 0.2584, 0.732, 0.2815], ["O", "4e", 0.0527, 0.0646, 0.8079], ["O", "4e", 0.247, 0.6215, 0.0056], ["O", "4e", 0.437, 0.0549, 0.1917]], "relaxed_in": "r²SCAN", "starting_structure": "a measured one from the Crystallography Open Database", "slab": {"atoms": 80, "thickness_A": 20.5, "surface_cell": {"a": 5.65, "b": 7.68, "gamma": 95.3}}}, "values": {"surface_energy_J_per_m2": 0.95, "ionisation_energy_eV": 5.49, "electron_affinity_eV": 4.67, "ionisation_energy_hse06_eV": 6.32, "electron_affinity_hse06_eV": 4.5, "gap_at_face_eV": 0.83, "tensile_surface_stress_averaged_over_directions_N_per_m": 0.9, "outer_atoms_move_out_from_slab_middle_A": {"O": {"least": 0.09, "greatest": 0.23}}}, "ground_state": {"method": "r²SCAN", "program": "dft", "energy_above_hull_meV_per_atom": 73, "magnetic_order": "none"}, "notes_on_the_results": {"notes": ["Relaxing moves Cu atoms by up to 1.1 Å, so the values are of a face that has rearranged, and may no longer end as it was cut.", "The surface stress isn't converged with thickness: a thinner slab gives 1.8 N/m.", "The remaining notes are on the crystal's structure and ground state.", "The crystal's relaxation began in space group Pc with 20 atoms in the primitive cell, and ended within 0.03 Å of the higher symmetry of space group P2_1/c.", "Another structure of this formula, a measured one (COD 1530352) in space group C2/m, lies 41 meV per atom below the crystal."]}, "run_times": {"this_property": ["The learned potential PET-OMat, first guess at the structure, which DFT may not use (20 atoms): 9 s on 4 vCPUs (Intel Xeon).", "The learned potential PET-OMat, screening and relaxations of candidate slabs, 5 runs: from 1.9 min (at most 128 atoms, 1 face) to 18 min (at most 128 atoms, 14 faces) on 16 vCPUs (AMD EPYC), summing to 31 min.", "r²SCAN relaxation in a fixed cell, 6 runs (cell with vacuum): from 46 s (40 atoms, 20 k-points, 6 steps) to 1.9 min (80 atoms, 12 k-points, 10 steps) on 16 vCPUs (AMD EPYC), summing to 6.7 min.", "r²SCAN single point, 12 runs: from 7 s (20 atoms, 150 k-points) to 72 s (80 atoms, 20 k-points, cell with vacuum) on 16 vCPUs (AMD EPYC), summing to 6.2 min.", "r²SCAN single point with band energies, 3 runs (cell with vacuum): from 86 s (60 atoms, 24 k-points, bands at 22 k-points) to 2.7 min (60 atoms, 30 k-points, bands at 38 k-points) on 16 vCPUs (AMD EPYC), summing to 6.7 min.", "r²SCAN single point with band energies, 2 runs (20 atoms, bands at 1 k-point): 23 s (80 k-points) and 24 s (72 k-points) on 4 vCPUs (AMD EPYC).", "HSE06 single point with band energies (20 atoms, 72 k-points, bands at 4 k-points): 78 s on 16 vCPUs (AMD EPYC).", "HSE06 single point, 3 runs (cell with vacuum): from 17 min (40 atoms, 12 k-points) to 31 min (60 atoms, 9 k-points) on 16 vCPUs (AMD EPYC), summing to 69 min.", "Together these used 32 vCPU-hours.", "These runs were for 3 cuts of its faces together."]}}